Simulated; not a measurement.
{"formula": "MnRuAs", "space_group": "P-62m", "property": "magnetic moments under pressure", "method": {"name": "r²SCAN, from cells of slightly less and more volume with the shape and atoms relaxed, at 0 K", "program": "dft", "known_error": "In our tests of r²SCAN on three strongly magnetic metals, the net moment's fall with pressure was within 12% of the measured one in two of them, but three times too small in YFe₂, and in 29 crystals whose d ln m/d ln V was 1 or more, another meta-GGA found no magnetic order in half, and typically differed by a factor of two in the rest."}, "notes": ["r²SCAN can give V, Cr or Mn moments that are too large, or that the real metal lacks, and may then make it far too soft. In one test, on ten metals in which a third or more of the atoms were of those elements and had at least 1 μB, three bulk moduli were 24 to 43% below the measured ones, and the rest within 18%.", "The remaining notes are on the crystal's structure and ground state.", "r²SCAN can give a metal moments that are too large, or that the real one lacks, and can choose the wrong order.", "r²SCAN's large moments on Mn made several metals' volumes over 5% too large in our tests."], "caution": "The crystal's structure or ground state is in some doubt; see the notes after the results.", "values": {"log_moment_slope_with_log_volume": 0.26, "hydrostatic_bulk_modulus_GPa": 170}, "structure": {"cell": {"a": 6.518, "c": 3.611}, "sites": [["Mn", "3f", 0.4032, 0, 0], ["Ru", "3g", 0.743, 0, 0.5], ["As", "1a", 0, 0, 0], ["As", "2d", "1/3", "2/3", 0.5]], "relaxed_in": "r²SCAN", "starting_structure": "a measured one from the Crystallography Open Database"}, "ground_state": {"method": "r²SCAN", "program": "dft", "energy_above_hull_meV_per_atom": 0, "magnetic_order": "ferromagnetic"}, "notes_on_the_results": {"notes": ["With 2% less and more volume (steps of 0.02 in ln V), and the shape and atoms relaxed, in the same magnetic order, the pressure changes by +3.57 and −3.25 GPa, which is a bulk modulus of 170 GPa. Each 1% of volume changes a by 0.29% and c by 0.41%.", "The integral of the spin density's size, which is 1.50 μB per atom, changes by −0.54% when squeezed and by +0.52% when stretched, so d ln m/d ln V is 0.26. The net moment changes by −0.007 and +0.006 μB per formula unit.", "The remaining notes are on the crystal's structure and ground state.", "Learned potentials relaxed some other structures of this formula and put them higher, and DFT didn't calculate them, so one may still be lower."]}, "run_times": {"this_property": ["r²SCAN relaxation in a fixed cell, 5 runs (9 atoms, 896 k-points, spin-polarised): from 21 s (1 step) to 44 s (4 steps) on 16 vCPUs (AMD EPYC), summing to 2.6 min."]}}